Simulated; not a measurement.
{"formula": "HfFe4B4", "space_group": "P4_2/nmc", "property": "Bader charges", "method": {"name": "r²SCAN, with Bader's analysis of the density", "program": "our DFT code", "known_error": "In our tests on over 100 crystals, our DFT code's and VASP's mean charges of an element differed by 0.01 e in the median, and by about 0.3 e at most, in perchlorates, where our DFT code's match a calculation with all the electrons."}, "notes": ["A Bader charge is not an oxidation state: in a salt it's usually smaller, and in an alloy it also counts how the atoms share the space.", "Our own script averages the atoms' charges, and gives any maximum of the density on a bond between two like atoms of a non-metal or metalloid to those atoms.", "Electrons between the atoms, as in an electride, count as an atom's unless the density has a maximum there.", "The values leave out spin–orbit coupling.", "The remaining notes are on the crystal's structure and ground state.", "r²SCAN puts the magnetic metals Cr, Fe and Co too low in energy beside many of their compounds, so one that has been made can seem unstable, most of all where that element is among its competing phases."], "caution": "The crystal's structure or ground state is in some doubt; see the notes after the results.", "values": {"mean_charges_e": {"Hf": 1.94, "Fe": 0.07, "B": -0.56}, "mean_basin_volumes_Å3": {"Hf": 11.9, "Fe": 9.8, "B": 8.0}}, "structure": {"origin_choice": 2, "cell": {"a": 4.948, "c": 6.785}, "sites": [["Hf", "2a", 0.75, 0.25, 0.75], ["Fe", "8g", 0.25, 0.5062, 0.6142], ["B", "8g", 0.25, 0.0738, 0.9075]], "relaxed_in": "r²SCAN", "starting_structure": "a guess, made by putting other elements into a known structure and scaling its cell"}, "ground_state": {"method": "r²SCAN", "program": "our DFT code", "energy_above_hull_meV_per_atom": 230, "magnetic_order": "antiferromagnetic"}, "notes_on_the_results": {"notes": ["The remaining notes are on the crystal's structure and ground state.", "DFT often gives a metal weak moments that the real one lacks, so this one's may not be real."]}, "run_times": {"this_property": ["Our DFT code, r²SCAN single point with Bader charges (18 atoms, 500 k-points, spin-polarised): 69 s on 16 vCPUs (AMD EPYC)."]}}